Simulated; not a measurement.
{"formula": "Nb3Ge", "space_group": "Pm-3n", "property": "barrier to an atom's migration", "of": {"atom": "Nb", "mechanism": "vacancy", "path": "the easiest that leads in all three directions"}, "method": {"name": "r²SCAN in a supercell, on paths from nudged elastic bands in the learned potential PET-OMat", "program": "The DFT code, with UPET 0.3.1 and ASE 3.30 for the paths", "known_error": "For vacancies in eight pure metals in our tests, plain r²SCAN missed measured barriers by 0.12 eV on average."}, "notes": ["The barrier is the least energy, above the lowest form of one isolated vacancy, at which the hops that were found join into one network in three directions. The energy to make the vacancy, its binding to other defects, and zero-point motion are left out.", "The supercell has 64 atoms and repeats every 10.3 Å, with the crystal's lattice held. The vacancy is neutral, since the crystal is a metal.", "The potential's own figures and the size corrections come from structures that the learned potential PET-OMat relaxed and DFT didn't. The potential was trained on PBE.", "Only hops between Nb's own sites were tried, though in an alloy a path through another element's may be lower.", "Each energy has its own size correction, for the strain between the defect and its periodic copies, which the potential finds in a cell of 256 atoms.", "Within one search, any second potential only recalculates the energies, with no atom moved, and its figures aren't given here.", "The search follows a limited number of forms and hops, and can miss a lower path.", "Fixed settings of the search for hops, unless a run says otherwise: BFGS relaxes the defect's forms to 0.015 eV/Å or for 150 steps, whichever comes first. Each hop is first relaxed halfway along, in up to 5 of the roomiest ways past the atoms in between. Only hops that may bear on a barrier, and a few more, get a band, by one of those ways. Another way gets one only if its middle lies below that band's top, so a lower way can be missed. A band starts with 5 to 9 images between its ends, and has springs of 1 eV/Å² and the improved tangent. FIRE moves it to 0.3 eV/Å or for 25 steps, and then, with its top image climbing and looser limits for the others, to 0.04 eV/Å or for 80 steps. A band that passes a resting place is split there. A top image that hasn't settled is then moved on its own, by BFGS. A hop is given up if its ends relax to other places, if over 0.12 eV/Å is left on its top image, or if an atom jumps over 2.2 Å between images. In a larger cell BFGS relaxes each form and saddle to 0.01 eV/Å or for 110 steps, with a saddle kept from moving along its band. Any band still running 120 minutes into the search is stopped, and so is any relaxation at 180 minutes.", "Fixed settings of DFT's correction of a hop: it takes up to 10 quasi-Newton steps, which start from the potential's force constants and move no atom over 0.2 Å. They end once the next is predicted to change the energy by under 0.02 eV, or 0.06 after the last that is allowed, and that change is added. A saddle whose first forces reach 0.15 eV/Å (rms) is also tested by a step off it, if any step is left.", "The remaining notes are on the crystal's structure and ground state.", "A real form can lie above another if it is made at high pressure or temperature. DFT can also misrank two forms, as r²SCAN puts rutile above anatase, and hcp Co above bcc."], "caution": "The crystal's structure or ground state is in some doubt; see the notes after the results.", "structure": {"cell": {"a": 5.147}, "sites": [["Nb", "6c", 0.25, 0, 0.5], ["Ge", "2a", 0, 0, 0]], "relaxed_in": "r²SCAN", "starting_structure": "a calculated one from the Materials Project"}, "values": {"barrier_in_all_three_directions_eV": 1.3, "hops_calculated_in_DFT": [{"between": "two Nb sites", "length_Å": 3.15, "direction": "along ⟨211⟩", "saddle_above_the_lowest_form_eV": 1.3}], "neighbours_of_the_moving_atom": {"at_the_limiting_saddle": "3 Nb at 2.59 to 2.67 Å and 2 Ge at 2.60 Å", "nearest_other_atom_there": "Nb at 3.17 Å", "nearest_Nb_there_had_they_not_moved": "2.40 to 2.67 Å", "nearest_Nb_when_it_is_on_its_lattice_site": "2 at 2.57 Å"}, "size_correction_in_the_barrier_eV": -0.01, "by_the_learned_potential_alone": {"barrier_in_all_three_directions_eV": null, "energies_along_the_limiting_hop_without_size_correction_eV": [0.0, 0.52, 1.33, 1.56, 1.31, 0.49, 0.01], "limiting_hop_bows_by_Å": 0.3}}, "ground_state": {"method": "r²SCAN", "program": "dft", "energy_above_hull_meV_per_atom": 50, "magnetic_order": "ferromagnetic", "kind_of_order_is_decided_in_this_method": false}, "notes_on_the_results": {"notes": ["The vacancy and the saddle were both started with a spin, and ended with none.", "On the potential's vacancy and saddle, r²SCAN found forces of 0.12 eV/Å (rms). Relaxing them in r²SCAN moved atoms by up to 0.06 Å. That took 1 step for the vacancy and 1 step for the saddle.", "Of 2 candidate hops, the potential has a finished band for each. With no correction for the cell's size, it has the limiting hop's top at 1.56 eV. The lowest hop that this calculation left to the potential is one of 2.57 Å along ⟨100⟩, with its top at 0.97 eV.", "The easiest path, which crosses the crystal along ⟨100⟩, or along a like direction in a separate row, takes 0.58 eV without a size correction, by a calculation that rests partly on structures which only the potential relaxed.", "The potential's own barrier has no value, since the top of a hop that may decide the barrier changes from 0.97 to 0.70 eV between supercells of 64 and 256 atoms. Taken as they stand, its energies give 1.55 eV. PET-OMat takes no spins as input, and learned mostly from parallel ones.", "The remaining notes are on the crystal's structure and ground state.", "Another structure of this formula, one from the Materials Project in space group P4_2/n, lies 42 meV per atom below the crystal.", "The magnetic order is undecided, since the lowest states are too close to rank with confidence. DFT often gives a metal weak moments that the real one lacks, so this one's may not be real."]}, "run_times": {"this_property": ["The learned potential PET-OMat, relaxations and nudged elastic bands for a vacancy's hops, then single points of the smaller cell in MACE-MPA-0 (63 atoms, at least 2 paths, minima and saddles relaxed again with 255 atoms): 45 s on 16 vCPUs (AMD EPYC).", "The learned potential PET-OMat, finite-difference Hessian to precondition DFT's steps, 2 runs (63 atoms): 26 to 42 s each on 4 vCPUs.", "r²SCAN single point, 8 runs (63 atoms, 54 k-points, spin-polarised): 3.7 to 10 min each on 16 vCPUs (AMD EPYC), summing to 54 min.", "Together these used 15 vCPU-hours."]}}